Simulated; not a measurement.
{"molecule": "CrF3", "what": "How chromium trifluoride ionises, takes up an electron and breaks into ions, in the gas", "formula": "CrF3", "about": "Each species is calculated as one molecule in vacuum, in its lowest form found. Molecules are chosen to fill series, and some have never been made.", "series": ["The ions of MF3, in the gas", "The ions of CrX3, in the gas", "The ions of CrFₙ, in the gas", "Ions by the loss of F from MF3, in the gas", "Ions by the loss of X from CrX3, in the gas", "Ions by the loss of F from CrFₙ, in the gas"], "method": {"program": "PySCF 2.15.1, with density fitting. Our own code converges most of its orbitals, by direct minimisation, moves the atoms, and does some of its sums in a faster order.", "structures": "Relaxed in ωB97X-D3(BJ) and def2-TZVP (def2-SVP on C and H past 12 atoms), with core potentials beyond Kr, and with diffuse s and p functions for an anion. Differences of its forces gave the harmonic vibrations. Hirshfeld's charges and spins rest on spherical, spin-restricted Hartree–Fock atoms in their ground configurations, with fractional fillings.", "search": "A neutral's shapes, conformers and spins were searched with the learned potential OrbMol-v2, and then with DFT. Each ion was relaxed in its likely spins, first in def2-SVP, from the neutral's structure, from forms that the potential proposed and, with up to 8 atoms, from stretched and bent ones. It's the lowest form that any start reached, even if its bonds changed. Other isomers weren't searched for, and may lie lower.", "energies": "Differences of single points on those structures, with all electrons and scalar relativity (X2C), in x2c-TZVPPall with diffuse s, p and d functions (on H, x2c-TZVPall with a diffuse s). Each electronic state is the lowest found in ωB97X-D3(BJ), and the other methods start from it. Open shells are unrestricted, and so is a singlet where that was found to lower it. The main method is ωB97M-V, whose VV10 term is added after convergence, and B2GP-PLYP is a double hybrid. Each species has the spin that is lowest in ωB97M-V, unless all three other functionals put another lower. PBE0, and r²SCAN more so, tend to spread a hole or an extra electron too widely, which makes such ions too stable. An anion counts only if it holds its electron, in ωB97M-V and at its own structure, since the energy of one that doesn't depends on the basis.", "CCSD(T)": "On BHandHLYP's determinant of the same state, in x2c-QZVPPall with diffuse s to f functions (on H, x2c-TZVPPall with diffuse s and p). The empty orbitals are cut to the natural ones with fillings over about 10⁻⁴, and MP2 adds the rest. The valence is correlated, with the outer core of groups 1 to 12 and the filled d shell of groups 13 and 14. It isn't extrapolated to a complete basis.", "shared_terms": "Every method's value includes the same spin–orbit shift, from two-component X2C with Boettger's screening, in a split-valence basis, with 30% exact and 70% non-collinear Slater exchange, whose spin part is scaled where a transition metal's spin would otherwise change. In tests that scaling itself lowered a state by up to 0.14 eV (2% of an ionisation energy), and which states had it isn't recorded. The shift can also miss much of a degenerate level's lowering, which matters most in small radicals of heavy metals. Adiabatic values and thresholds are for 0 K, with the same unscaled zero-point energies. Vertical ones have none. An affinity is positive where the anion lies below the neutral.", "neutrals_whose_search_was_refined_in_PBE0-D3(BJ)_in_dft": ["CrF3", "CrF2"]}, "checks_against_measurements": ["On 24 measured vertical ionisation energies of transition metals' compounds (d⁰ and d¹⁰ halides and oxides, metallocenes and two carbonyls), ωB97M-V is off by a mean of 0.22 eV (2.3%), which passes the limit of 5% that was set beforehand, as do its trends. It had no case like this one, so this counts as unchecked.", "On 23 measured adiabatic ionisation energies of transition metals' compounds (small oxides, carbonyls, Cp compounds and three monofluorides), ωB97M-V is off by a mean of 0.22 eV (2.9%), which passes the limit of 5% that was set beforehand, as do its trends. It had no case like this one, so this counts as unchecked.", "On 36 measured adiabatic electron affinities of transition metals' compounds (mostly oxides and carbonyls, with only two halides), ωB97M-V is off by a mean of 0.20 eV (9.8%), which passes the limit of 12% that was set beforehand, as do its trends. It had no case like this one, so this counts as unchecked.", "On 14 measured vertical detachment energies (two thirds of them of metal halides' closed-shell anions), ωB97M-V is off by a mean of 0.13 eV (2.7%), but that is too few to judge. It gave no value for 1 more. Its mean signed error is -2.0%, and its largest is 0.22 eV. Its differences between related molecules are 17% off, and 5 of the 5 that are clearly not zero have the right sign. The other methods' mean errors are PBE0-D3(BJ) 11.1% on 14, r²SCAN-D4 15.0% on 14, B2GP-PLYP-D3(BJ) 5.4% on 14, CCSD(T) 1.2% on 14.", "On 16 measured thresholds of dissociative ionisation (of halomethanes, three hydrides and three carbonyls), ωB97M-V is off by a mean of 0.25 eV (2.1%), which passes the limit of 3% that was set beforehand, as do its trends. It had no case like this one, so this counts as unchecked.", "Vertical affinities and the other thresholds have no check of their own."], "check_of_the_search": "120 of these molecules, of up to 25 atoms, were drawn at random and calculated again from other starts, with twice the search. Of 63 main-group ones, 59 kept their ionisation energies and adiabatic affinity within 0.05 eV (about 0.5% of an ionisation energy), and in 1 a value changed by over 0.2 eV or only one search found the ion. Of 57 with a transition metal, 54 kept their ionisation energies and adiabatic affinity within 0.05 eV (about 0.5% of an ionisation energy), and in none a value changed by over 0.2 eV or only one search found the ion.", "check_in_a_second_code": "Psi4 1.11 repeated ωB97M-V's single points for 56 small molecules drawn at random, from its own first guess and with no search for the electronic state. Of 99 adiabatic ionisation energies and affinities, 88 agree within 0.02 eV (about 0.2% of an ionisation energy, or 1% of an affinity), and 9 differ by over 0.1 eV. In 8 of those Psi4's total energies are the higher, as they would be if it stopped in a higher state. The median difference is 0.3 meV. ", "doubts": ["Some of these results are doubtful; see the notes after them."], "ionisation": {"vertical_ionisation_energy": {"eV": {"ωB97M-V": 11.71, "PBE0-D3(BJ)": 11.69, "r²SCAN-D4": 11.05, "B2GP-PLYP-D3(BJ)": 11.54, "CCSD(T)": 11.71}, "agreement": "They agree on its sign, and span 0.66 eV (6% of ωB97M-V's).", "of_which_eV": {"spin–orbit": 0.0}}, "adiabatic_ionisation_energy": {"eV": {"ωB97M-V": 11.44, "PBE0-D3(BJ)": 11.41, "r²SCAN-D4": 10.84, "B2GP-PLYP-D3(BJ)": 11.33, "CCSD(T)": 11.49}, "agreement": "They agree on its sign, and span 0.65 eV (6% of ωB97M-V's).", "of_which_eV": {"zero-point": 0.04, "spin–orbit": 0.0}}, "the_ion's_relaxation_from_the_neutral's_structure_in_ωB97M-V_eV": -0.31, "the_orbital_that_is_emptied_in_ωB97M-V": {"percent_on": {"Cr 3d": 77, "F 2p": 10, "Cr 4s": 8, "beyond the free atoms' filled and partly filled shells": 4}, "rms_radius_Å": 1.0, "without_that_electron_it_is_a": "triplet"}}, "attachment": {"vertical_electron_affinity": {"eV": {"ωB97M-V": 1.3, "PBE0-D3(BJ)": 1.23, "r²SCAN-D4": 1.07, "B2GP-PLYP-D3(BJ)": 1.38, "CCSD(T)": 1.37}, "agreement": "They agree on its sign, and span 0.31 eV (24% of ωB97M-V's).", "of_which_eV": {"spin–orbit": 0.0}}, "adiabatic_electron_affinity": {"eV": {"ωB97M-V": 2.44, "PBE0-D3(BJ)": 2.26, "r²SCAN-D4": 2.04, "B2GP-PLYP-D3(BJ)": 2.5, "CCSD(T)": 2.41}, "agreement": "They agree on its sign, and span 0.46 eV (19% of ωB97M-V's).", "of_which_eV": {"zero-point": 0.04, "spin–orbit": 0.0}}, "anion's_vertical_detachment_energy": {"eV": {"ωB97M-V": 3.55, "PBE0-D3(BJ)": 3.42, "r²SCAN-D4": 3.12, "B2GP-PLYP-D3(BJ)": 3.64, "CCSD(T)": 3.62}, "agreement": "They agree on its sign, and span 0.52 eV (15% of ωB97M-V's).", "of_which_eV": {"spin–orbit": 0.0}}, "the_ion's_relaxation_from_the_neutral's_structure_in_ωB97M-V_eV": -1.09, "the_extra_electron's_orbital_in_the_relaxed_anion_in_ωB97M-V": {"percent_on": {"Cr 3d": 69, "F 2p": 25, "beyond the free atoms' filled and partly filled shells": 5}, "rms_radius_Å": 1.2, "without_that_electron_it_is_a": "quartet"}}, "breaking": {"a_threshold_is": "The least energy that an electron has to bring, for two parts at rest in their lowest forms. An ion can appear later than that, since no barrier or rate of breaking is calculated, and attachment happens only at the molecule's resonances, which aren't calculated either. A negative threshold means that the step gives out energy. To break a bond into neutrals or an ion pair, an electron usually has to excite the molecule first, which can take several eV more than the energy given. Only the breaks that are listed were calculated, and another, such as one within a ligand or the loss of H2 or HX, may need less.", "breaks": [{"parts": [{"species": "CrF2", "name": "chromium difluoride", "spins": {"CrF2": "quintet", "CrF2⁺": "quartet", "CrF2⁻": "sextet"}, "in_ωB97M-V_eV": {"adiabatic ionisation energy": 9.74, "adiabatic electron affinity": 1.53}}, {"species": "F", "name": "fluorine atom", "spins": {"F": "doublet", "F⁺": "triplet", "F⁻": "singlet"}, "in_ωB97M-V_eV": {"adiabatic ionisation energy": 17.43, "adiabatic electron affinity": 3.34}}], "thresholds": [{"bond dissociation energy at 0 K": "CrF3 → CrF2 + F", "eV": {"ωB97M-V": 4.57, "PBE0-D3(BJ)": 4.56, "r²SCAN-D4": 4.86, "B2GP-PLYP-D3(BJ)": 4.54, "CCSD(T)": 4.7}, "agreement": "They agree on its sign, and span 0.32 eV (7% of ωB97M-V's).", "of_which_eV": {"zero-point": -0.08, "spin–orbit": 0.0}}, {"dissociative ionisation": "e⁻ + CrF3 → CrF2⁺ + F + 2 e⁻", "eV": {"ωB97M-V": 14.32, "PBE0-D3(BJ)": 14.31, "r²SCAN-D4": 14.49, "B2GP-PLYP-D3(BJ)": 14.35, "CCSD(T)": 14.52}, "agreement": "They agree on its sign, and span 0.21 eV (1% of ωB97M-V's).", "of_which_eV": {"zero-point": -0.05, "spin–orbit": 0.0}, "dissociation_energy_of_CrF3⁺_into_these_in_ωB97M-V_eV": 2.88}, {"dissociative ionisation": "e⁻ + CrF3 → CrF2 + F⁺ + 2 e⁻", "eV": {"ωB97M-V": 22.0, "PBE0-D3(BJ)": 21.99, "r²SCAN-D4": 22.38, "B2GP-PLYP-D3(BJ)": 21.91, "CCSD(T)": 22.02}, "agreement": "They agree on its sign, and span 0.47 eV (2% of ωB97M-V's).", "of_which_eV": {"zero-point": -0.08, "spin–orbit": 0.0}, "dissociation_energy_of_CrF3⁺_into_these_in_ωB97M-V_eV": 10.56}, {"dissociative attachment": "e⁻ + CrF3 → CrF2⁻ + F", "eV": {"ωB97M-V": 3.04, "PBE0-D3(BJ)": 2.91, "r²SCAN-D4": 3.26, "B2GP-PLYP-D3(BJ)": 2.91, "CCSD(T)": 3.12}, "agreement": "They agree on its sign, and span 0.35 eV (12% of ωB97M-V's).", "of_which_eV": {"zero-point": -0.09, "spin–orbit": 0.0}, "dissociation_energy_of_CrF3⁻_into_these_in_ωB97M-V_eV": 5.48}, {"dissociative attachment": "e⁻ + CrF3 → CrF2 + F⁻", "eV": {"ωB97M-V": 1.24, "PBE0-D3(BJ)": 1.34, "r²SCAN-D4": 1.57, "B2GP-PLYP-D3(BJ)": 1.18, "CCSD(T)": 1.35}, "agreement": "They agree on its sign, and span 0.39 eV (31% of ωB97M-V's).", "of_which_eV": {"zero-point": -0.08, "spin–orbit": 0.0}, "dissociation_energy_of_CrF3⁻_into_these_in_ωB97M-V_eV": 3.68}, {"ion pair": "e⁻ + CrF3 → CrF2⁺ + F⁻ + e⁻", "eV": {"ωB97M-V": 10.98, "PBE0-D3(BJ)": 11.09, "r²SCAN-D4": 11.21, "B2GP-PLYP-D3(BJ)": 10.99, "CCSD(T)": 11.17}, "agreement": "They agree on its sign, and span 0.23 eV (2% of ωB97M-V's).", "of_which_eV": {"zero-point": -0.05, "spin–orbit": 0.0}}]}], "notes": ["In ωB97M-V the lowest dissociative ionisation here is e⁻ + CrF3 → CrF2⁺ + F + 2 e⁻, at 14.32 eV. It's the lowest in the other methods too.", "In ωB97M-V the lowest dissociative attachment here is e⁻ + CrF3 → CrF2 + F⁻, at 1.24 eV. It's the lowest in the other methods too."]}, "structures": [{"species": "CrF3", "spin": "quartet", "⟨S²⟩_in_ωB97M-V": 3.77, "spins_relaxed": ["doublet", "quartet"], "in_ωB97X-D3(BJ)": {"parts": [{"part": "Cr", "count": 1, "Hirshfeld_charge_e": 0.83, "Hirshfeld_spin": 2.88}, {"part": "F", "count": 3, "distances_Å": {"Cr–F": 1.727}, "Hirshfeld_charge_e": -0.28, "Hirshfeld_spin": 0.04}], "angles_degrees": {"F–Cr–F": [120]}, "zero_point_energy_eV": 0.166, "harmonic_wavenumbers_cm⁻¹": "84 178 182 691 766 768", "atoms_Å": "Cr 0.000 0.000 0.000; F 0.341 1.030 -1.344; F 1.225 -0.330 1.171; F -1.568 -0.702 0.176"}}, {"species": "CrF3⁺", "spin": "triplet", "⟨S²⟩_in_ωB97M-V": 2.02, "spins_relaxed": ["singlet", "triplet", "quintet"], "starts_relaxed": {"by the learned potential": 40, "by DFT": 10}, "in_ωB97X-D3(BJ)": {"parts": [{"part": "Cr", "count": 1, "Hirshfeld_charge_e": 1.29, "Hirshfeld_spin": 1.8}, {"part": "F", "count": 3, "distances_Å": {"Cr–F": 1.653}, "Hirshfeld_charge_e": -0.1, "Hirshfeld_spin": 0.07}], "angles_degrees": {"F–Cr–F": [120]}, "zero_point_energy_eV": 0.203, "harmonic_wavenumbers_cm⁻¹": "147 215 220 806 944 945", "atoms_Å": "Cr 0.000 0.000 0.000; F 0.312 0.992 -1.284; F 1.178 -0.305 1.118; F -1.492 -0.688 0.170"}}, {"species": "CrF3⁻", "spin": "quintet", "⟨S²⟩_in_ωB97M-V": 6.01, "spins_relaxed": ["singlet", "triplet", "quintet"], "starts_relaxed": {"by the learned potential": 40, "by DFT": 10}, "in_ωB97X-D3(BJ)": {"parts": [{"part": "Cr", "count": 1, "Hirshfeld_charge_e": 0.41, "Hirshfeld_spin": 3.79}, {"part": "F", "count": 1, "distances_Å": {"Cr–F": 1.871}, "Hirshfeld_charge_e": -0.46, "Hirshfeld_spin": 0.07}, {"part": "F", "count": 2, "distances_Å": {"Cr–F": 1.905}, "Hirshfeld_charge_e": -0.47, "Hirshfeld_spin": 0.07}], "angles_degrees": {"F–Cr–F": [110, 140]}, "zero_point_energy_eV": 0.122, "harmonic_wavenumbers_cm⁻¹": "66 148 165 485 541 556", "atoms_Å": "Cr 0.000 0.000 0.000; F 0.416 1.128 -1.435; F 1.523 -0.193 1.127; F -1.808 -0.589 -0.129"}}], "notes_on_the_results": {"doubts": ["CCSD(T) is unsure, since its triples move it by 0.77 eV for the vertical ionisation energy (and over 0.6 eV for the adiabatic ionisation energy)."]}, "run_times": ["ωB97X-D3(BJ) relaxations of a neutral species, with its vibrations, and its single points in four functionals and with spin–orbit coupling, and its ions at that structure, its Hartree–Fock orbitals and its dipole in small fields, in PySCF, 3 runs (1 to 4 atoms): 14 to 349 s each on 4 vCPUs (AMD EPYC).", "CCSD(T) in a quadruple-zeta basis, in PySCF, 6 runs (4 atoms): 183 to 464 s each on 16 vCPUs (AMD EPYC, Intel Xeon).", "search over the ions' shapes, conformers and spins, with the learned potential OrbMol-v2, 2 runs (3 to 4 atoms): 21 to 26 s each on 4 vCPUs (AMD EPYC).", "ωB97X-D3(BJ) relaxations of a cation, with its vibrations, and its single points in four functionals and with spin–orbit coupling, in PySCF, 3 runs (1 to 4 atoms): 10 to 429 s each on 4 vCPUs (AMD EPYC).", "ωB97X-D3(BJ) relaxations of an anion, with its vibrations, and its single points in four functionals and with spin–orbit coupling, in PySCF, 3 runs (1 to 4 atoms): 13 to 670 s each on 4 vCPUs (AMD EPYC).", "CCSD(T) in a quadruple-zeta basis, in PySCF, 6 runs (3 atoms): 95 to 264 s each on 8 vCPUs (AMD EPYC, Intel Xeon).", "CCSD(T) in a quadruple-zeta basis, in PySCF, 3 runs (1 atoms): 7 to 8 s each on 4 vCPUs (AMD EPYC)."]}